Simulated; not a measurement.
{"formula": "Ba2AgAu3Zn4", "space_group": "P-4m2", "property": "electric field gradients and quadrupole couplings", "method": {"name": "r²SCAN", "program": "dft", "known_error": "These runs use's own PAW data, which differ from the ground state's."}, "notes": ["The gradients are for atoms at rest. Vzz is the tensor's principal value of largest size. A coupling is the size of eQVzz/h, for the isotope's tabulated quadrupole moment Q (Stone, IAEA, INDC(NDS)-0833, 2021). A site's number counts its element's sites in the structure's order.", "Spin–orbit coupling is left out, which can move the gradients at and beside Au. In our tests it moved some heavy elements' by next to nothing, and Bi's in Bi₂Se₃ by over half.", "At Ba, Ag, Zn1, Zn2 and Zn3, a coarser mesh of k-points may change the gradient by up to a quarter, or by 0.04 × 10²¹ V/m² where it is small."], "caution": "Some of these results are doubtful; see the notes after them.", "structure": {"cell": {"a": 4.723, "c": 10.179}, "sites": [["Ba", "2g", 0, 0.5, 0.2491], ["Ag", "1a", 0, 0, 0], ["Au", "1b", 0.5, 0.5, 0], ["Au", "2g", 0, 0.5, 0.6206], ["Zn", "1c", 0.5, 0.5, 0.5], ["Zn", "1d", 0, 0, 0.5], ["Zn", "2g", 0, 0.5, 0.8807]], "relaxed_in": "r²SCAN", "starting_structure": "a calculated one from the Alexandria database"}, "values": {"sites": {"Ba": {"Vzz_1e21_V_per_m2": 1.54, "asymmetry": 0.34, "isotope": "137Ba", "quadrupole_coupling_size_MHz": 8.8, "highest_NQR_line_MHz": 4.48}, "Ag": {"Vzz_1e21_V_per_m2": 9.39, "asymmetry": 0.0}, "Au1": {"Vzz_1e21_V_per_m2": 23.8, "asymmetry": 0.0, "Vzz_axis": "along c", "isotope": "197Au", "quadrupole_coupling_size_MHz": 315, "highest_NQR_line_MHz": 157}, "Au2": {"Vzz_1e21_V_per_m2": -6.43, "asymmetry": 0.12, "Vzz_axis": "along c (towards a neighbouring Zn)", "isotope": "197Au", "quadrupole_coupling_size_MHz": 85.1, "highest_NQR_line_MHz": 42.6}, "Zn1": {"Vzz_1e21_V_per_m2": 4.02, "asymmetry": 0.0, "isotope": "67Zn", "quadrupole_coupling_size_MHz": 11.9, "highest_NQR_line_MHz": 3.56}, "Zn2": {"Vzz_1e21_V_per_m2": 4.35, "asymmetry": 0.0, "isotope": "67Zn", "quadrupole_coupling_size_MHz": 12.8, "highest_NQR_line_MHz": 3.85}, "Zn3": {"Vzz_1e21_V_per_m2": 1.79, "asymmetry": 0.89, "isotope": "67Zn", "quadrupole_coupling_size_MHz": 5.29, "highest_NQR_line_MHz": 1.42}}}, "ground_state": {"method": "r²SCAN", "program": "dft", "energy_above_hull_meV_per_atom": 18, "magnetic_order": "none"}, "notes_on_the_results": {"notes": ["At Au2, a coarser mesh of k-points changes the gradient by 5%.", "By Löwdin's projections in the DFT code, Au1's d orbitals hold 9.76 electrons, and dxy + dx²−y² − (dxz + dyz)/2 − dz² is 0.00, with z along the axis of Vzz; Au2's d orbitals hold 9.76 electrons, and dxy + dx²−y² − (dxz + dyz)/2 − dz² is −0.01, with z along the axis of Vzz. These counts move charge from anions to cations, so they compare only between sites with like neighbours, and to about 0.03 electron. A positive imbalance makes Vzz more positive, but uneven p orbitals, which aren't counted, often outweigh it.", "The gradient at Au1 and Au2 is less sure than the known error says. Those of linear gold(I) were 11 to 38% too small, and those of square-planar gold(III) up to 1.9 mm/s off, most of all where the measured one is near zero.", "Where the asymmetry is near 1, Vzz's sign and axis say little."]}, "run_times": {"this_property": ["r²SCAN single point with electric field gradients (10 atoms, 1,728 k-points): 4.6 min on 4 vCPUs (Intel Xeon).", "r²SCAN single point with electric field gradients on a coarser k-mesh as a check (10 atoms, 800 k-points): 77 s on 4 vCPUs (Intel Xeon).", "r²SCAN single point (10 atoms, 384 k-points): 57 s on 4 vCPUs (AMD EPYC).", "Together these used 27 vCPU-minutes."]}}